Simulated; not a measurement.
{"formula": "La2AlGe3", "space_group": "Imm2", "property": "relaxed structure and formation energy", "method": {"name": "r²SCAN", "program": "dft", "known_error": "On alloys and other crystals with few anions or none in our tests, it missed measured formation enthalpies by 0.05 eV per atom and volumes by 1.5% on average. Its competing phases and elements may have used any of our builds. Put on one zero, their energies agreed within 0.13 meV per atom in nine of ten, but about one magnetic run in fifty ended in another state."}, "notes": ["A learned potential took the relaxation's first steps, and DFT finished it. No distortion of lower symmetry was looked for, except any that an order of spins or orbitals brings, so the crystal may be unstable against one.", "The hull is built from a list of measured and predicted phases of these elements, in the same method. Most of those were relaxed by a learned potential and then loosely by DFT, which in a few left the potential's cell as it was.", "The states at the Fermi level are averaged over about 0.1 eV.", "A label such as La1 counts that element's sites, in the structure's order.", "The formation energy is relative to double hcp La, fcc Al and diamond Ge.", "The relaxed crystal is itself among the listed phases, one from the Materials Project."], "structure": {"cell": {"a": 4.358, "b": 4.547, "c": 14.499}, "sites": [["La", "2a", 0, 0, 0], ["La", "2b", 0, 0.5, 0.2437], ["Al", "2a", 0, 0, 0.4138], ["Ge", "2a", 0, 0, 0.5822], ["Ge", "2b", 0, 0.5, 0.6616], ["Ge", "2b", 0, 0.5, 0.831]], "relaxed_in": "r²SCAN", "before_relaxation": {"source": "a calculated one from the Materials Project", "space_group": "Imm2", "cell": {"a": 4.327, "b": 4.456, "c": 14.975}, "sites": [["La", "2a", 0, 0, 0], ["La", "2b", 0, 0.5, 0.2435], ["Al", "2a", 0, 0, 0.4138], ["Ge", "2a", 0, 0, 0.5799], ["Ge", "2b", 0, 0.5, 0.6628], ["Ge", "2b", 0, 0.5, 0.8314]]}}, "values": {"formation_energy_eV_per_atom": -0.765, "energy_above_hull_meV_per_atom": 23, "cohesive_energy_eV_per_atom": 4.61, "band_gap_eV": 0.0, "states_at_fermi_level_per_eV_per_atom": 0.4, "unenhanced_sommerfeld_coefficient_mJ_per_K2_per_mol_of_atoms": 0.94, "density_g_per_cm3": 6.04, "volume_Å3_per_atom": 23.94, "magnetic_order": "none", "dimensions_of_bonding": 3, "is_polar": true, "nearest_neighbours_Å": {"Al–Ge": 2.44, "Ge–Ge": 2.46, "La–Ge": 3.2}, "neighbours": {"La1": "8 Ge (2 at 3.20, 2 at 3.34 and 4 at 3.37 Å) and 4 Al at 3.39 Å", "La2": "10 Ge (2 at 3.20, 4 at 3.37 and 4 at 3.39 Å) and 2 Al at 3.35 Å", "Al": "3 Ge (1 at 2.44 and 2 at 2.49 Å) and 6 La (2 at 3.35 and 4 at 3.39 Å)", "Ge1": "1 Al at 2.44 Å, 2 Ge at 2.55 Å and 6 La (2 at 3.20 and 4 at 3.37 Å)", "Ge2": "3 Ge (1 at 2.46 and 2 at 2.55 Å) and 6 La (2 at 3.20 and 4 at 3.37 Å)", "Ge3": "1 Ge at 2.46 Å, 2 Al at 2.49 Å and 6 La (2 at 3.34 and 4 at 3.39 Å)"}, "lowest_mixture_of_other_formulas": [{"formula": "La3Ge5", "space_group": "Fdd2", "share_of_atoms": 0.533, "formation_energy_eV_per_atom": -0.855, "structure_is_from": "the Materials Project"}, {"formula": "LaAlGe", "space_group": "I4_1md", "share_of_atoms": 0.3, "formation_energy_eV_per_atom": -0.803, "structure_is_from": "the Materials Project"}, {"formula": "LaAl2Ge2", "space_group": "P-3m1", "share_of_atoms": 0.167, "formation_energy_eV_per_atom": -0.549, "structure_is_from": "the Materials Project"}], "energy_above_that_mixture_meV_per_atom": 23}, "notes_on_the_results": {"notes": ["Another structure of this formula, one built by analogy in space group Pnma, lies 17 meV per atom below the crystal. That structure has a formation energy of −0.782 eV per atom and 24.2 Å³ per atom, and is listed with 24 atoms in its primitive cell. On its own mesh of k-points, that structure's gap is zero in r²SCAN.", "No lower state came from starting with parallel or opposed spins."]}, "run_times": {"relaxation_and_ground_state": ["The learned potential PET-MAD, first guess at the structure, which DFT may not use (6 atoms): 9 s on 4 vCPUs (AMD EPYC).", "r²SCAN single point, 10 runs: from 10 s (6 atoms, 240 k-points, light settings) to 27 s (12 atoms, 120 k-points, spin-polarised, light settings) on 4 vCPUs (AMD EPYC), summing to 2.7 min.", "r²SCAN single point, 3 runs (12 atoms, spin-polarised, light settings): from 10 s (120 k-points) to 14 s (128 k-points) on 16 vCPUs (AMD EPYC), summing to 37 s.", "r²SCAN relaxation (6 atoms, 288 k-points, 7 steps): 30 s on 4 vCPUs (AMD EPYC).", "r²SCAN relaxation (6 atoms, 720 k-points, 4 steps): 14 s on 16 vCPUs (AMD EPYC).", "r²SCAN single point with band energies (6 atoms, 336 k-points, bands at 296 k-points): 9 s on 16 vCPUs (AMD EPYC).", "Together these used 30 vCPU-minutes."]}}